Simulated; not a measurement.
{"formula": "Ge2TeSe", "space_group": "R-3m", "property": "point defect", "of": {"defect": "Se vacancy"}, "method": {"name": "r²SCAN supercell at one k-point, searched from several starting structures in PBEsol, corrected for its size, and set against HSE06's band edges", "program": "VASP 6.6.1, with our DFT code for the band edges and the permittivity, and pydefect 0.10.1 for the correction", "known_error": "Seven anion vacancies' levels were 0.6 eV from measured ones on average; formation energies were 0.5 eV off for Schottky and Frenkel pairs, nearly all in halides, and a like calculation of neutral oxygen vacancies was 0.8 eV off."}, "notes": ["The band edges are HSE06's, by our DFT code, 0.5 eV apart. Aligned by the mean electrostatic potential, HSE06's valence-band top lies 0.12 eV below r²SCAN's, and its conduction-band bottom 0.13 eV above r²SCAN's, whose gap is 0.29 eV with the supercell's settings. These values leave out spin–orbit coupling, which narrows the ground state's gap by 0.13 eV. Unless it is said below, a deep level stays put while those edges move, so its depth changes by that edge's shift.", "The remaining notes are on the crystal's structure and ground state.", "The ground state's two gaps alone don't show whether spin–orbit coupling has inverted the bands.", "With spin–orbit coupling a gap in r²SCAN is usually too narrow, unless the bands are inverted, so it needn't be nearer the real one than the gap without."], "caution": "Some of these results are doubtful; see the notes after them.", "structure": {"cell": {"a": 4.108, "c": 20.02}, "sites": [["Ge", "6c", 0, 0, 0.2447], ["Te", "3a", 0, 0, 0], ["Se", "3b", 0, 0, 0.5]], "relaxed_in": "r²SCAN", "starting_structure": "a calculated one from the Materials Project"}, "values": {"stable_charges": null, "transition_levels": null, "formation_energy_with_fermi_level_at_valence_band_top_eV": null, "formation_energy_with_fermi_level_in_mid_gap_eV": null}, "ground_state": {"method": "r²SCAN", "program": "our DFT code", "energy_above_hull_meV_per_atom": 97, "magnetic_order": "none"}, "notes_on_the_results": {"notes": ["By its imaginary polar vibration the perfect crystal would distort at 0 K, and these numbers are for the undistorted form.", "Charges from +2 to 0 were calculated, in a supercell of 48 atoms whose images lie 10.8 Å apart. There, at one mean-value k-point, away from Γ, VASP relaxed seven defect structures with PBEsol, and then, with r²SCAN, the best at each charge that the defect held. A relaxation stops, often at its first step in the second functional, once it is predicted to gain under 4 meV more in the first or 8 meV in the second, and that gain is counted. One that runs out of steps may have up to 50 meV left. The size correction (after Kumagai and Oba) uses a static permittivity taken as over 200. In our DFT code's perturbation theory with r²SCAN a polar vibration is imaginary, at 124i cm⁻¹, so the crystal has no static permittivity of its own, and that vibration is taken as real and very soft. Across a direct gap of only 0.30 eV that permittivity may be too large, and so the correction too small.", "The defect's levels aren't settled, since the perfect crystal itself gains by the distortion that the defect sets off.", "What follows is what came out all the same, and none of it is settled. Started from the distortion around one of the defect's states, the perfect supercell falls by 0.50 eV in PBEsol, and each state's energy may hold a gain of that kind. As the Fermi level rises through the gap, the defect's charge goes from +2 to 0. (+2/0) lies 0.23 eV above the valence-band top and 0.30 eV below the conduction-band bottom. It takes more than one electron at once (negative U), and there the charge +1 lies at most 0.23 eV higher (as 0 with a free hole).", "At a charge of +2, its 6 nearest Ge (at first 2.84 Å away) move about 0.1 Å outwards. At a charge of 0, its 6 nearest Ge (at first 2.84 Å away) move by up to 0.2 Å outwards and 0.5 Å inwards.", "Formation energy, not settled: 0.82 eV with the Fermi level in mid-gap (0.36 eV at the valence-band top and 0.82 eV at the conduction-band bottom), under the conditions of growth that favour the defect most, with a chemical potential, counted from the element at 0 K, of −0.48 eV for Se, in equilibrium with elemental Ge and solid GeTe from Alexandria. These energies put the crystal 97 meV per atom above its competing phases of other formulas, so it is taken as level with them, which narrows the chemical potentials' range or fixes them.", "No run was made at a negative charge, since the search stops where PBEsol shows no level of the defect's own for more electrons, so such a state isn't ruled out. That near the valence-band top, and at so high a charge, (+2/0) may not lie in the gap at all, given the error of the correction for the cell's size.", "The remaining notes are on the crystal's structure and ground state.", "In r²SCAN, a gap as narrow as this crystal's is often half the real one, or less."]}, "run_times": {"this_property": ["Our DFT code, HSE06 single point with band energies, 2 runs (4 atoms, 196 k-points, bands at 5 k-points): 27 to 28 s each on 16 vCPUs (AMD EPYC).", "Our DFT code, r²SCAN single point with band energies (4 atoms, 196 k-points, bands at 4 k-points): 3 s on 4 vCPUs (AMD EPYC 9R05).", "Our DFT code, r²SCAN DFPT Γ-point phonons, permittivity and Born charges with their ground state (4 atoms, 500 k-points, 1,372-point k-mesh for the density and further k-points of its own for the field's response): 2.1 min on 16 vCPUs (AMD EPYC).", "pydefect, finite-size charge corrections, 5 runs: 2 to 3 s each on 4 vCPUs, summing to 14 s.", "Its runs, timed or not, include those on the perfect crystal, and any on an element, but not those behind its hull of competing phases."]}}